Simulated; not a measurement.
{"formula": "Eu2BN2I", "space_group": "P2_1/m", "property": "Bader charges", "method": {"name": "r²SCAN, with Bader's analysis of the density", "program": "our DFT code", "known_error": "In our tests on over 100 crystals, our DFT code's and VASP's mean charges of an element differed by 0.01 e in the median, and by about 0.3 e at most, in perchlorates, where our DFT code's match a calculation with all the electrons."}, "notes": ["A Bader charge is not an oxidation state: in a salt it's usually smaller, and in an alloy it also counts how the atoms share the space.", "Our own script averages the atoms' charges, and gives any maximum of the density on a bond between two like atoms of a non-metal or metalloid to those atoms.", "The values leave out spin–orbit coupling.", "The remaining notes are on the crystal's structure and ground state.", "r²SCAN can make the volume of a compound of divalent Eu 5% too small.", "r²SCAN puts europium's filled 4f states too high, so the real gap may be much wider than r²SCAN's.", "The ground state's two gaps alone don't show whether spin–orbit coupling has inverted the bands.", "With spin–orbit coupling a gap in r²SCAN is usually too narrow, unless the bands are inverted, so it needn't be nearer the real one than the gap without.", "r²SCAN can choose the wrong magnetic order, or give one to a crystal that really has none."], "structure": {"cell": {"a": 10.22, "b": 4.117, "c": 13.045, "beta": 91.71}, "sites": [["Eu", "2e", 0.0782, 0.25, 0.4029], ["Eu", "2e", 0.1953, 0.25, 0.8858], ["Eu", "2e", 0.6015, 0.25, 0.3258], ["Eu", "2e", 0.6551, 0.25, 0.8659], ["B", "2e", 0.1619, 0.25, 0.648], ["B", "2e", 0.5801, 0.25, 0.102], ["N", "2e", 0.0524, 0.25, 0.5892], ["N", "2e", 0.2712, 0.25, 0.7081], ["N", "2e", 0.4743, 0.25, 0.1604], ["N", "2e", 0.6927, 0.25, 0.0516], ["I", "2e", 0.076, 0.25, 0.1417], ["I", "2e", 0.6527, 0.25, 0.5951]], "relaxed_in": "r²SCAN", "starting_structure": "a calculated one from the Materials Project"}, "values": {"mean_charges_e": {"Eu": 1.52, "B": 2.11, "N": -2.16, "I": -0.82}, "mean_basin_volumes_Å3": {"Eu": 21.2, "B": 3.9, "N": 21.5, "I": 47.9}}, "ground_state": {"method": "r²SCAN", "program": "our DFT code", "energy_above_hull_meV_per_atom": 0, "magnetic_order": "ferromagnetic"}, "run_times": {"this_property": ["Our DFT code, r²SCAN single point with Bader charges (24 atoms, 80 k-points, spin-polarised): 97 s on 16 vCPUs (AMD EPYC)."]}}